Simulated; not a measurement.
{"formula": "CuTcF7", "space_group": "C2/c", "property": "refractive index and optical absorption", "method": {"name": "r²SCAN by independent particles, moved to HSE06's gap, without excitons, local fields, phonons or spin–orbit coupling", "program": "dft", "known_error": "We have no test on magnets, and in our tests on 54 other crystals with direct gaps over 1.2 eV, it missed the refractive index measured below the gap by 3% on average."}, "notes": ["The onsets share the error of HSE06's gap. In our tests on 44 magnetic insulators of 3d metals, HSE06 missed the measured gap, mostly an edge of absorption, by 0.7 eV on average, and was usually too wide.", "Coordinates of k are in the reciprocal axes of the conventional cell.", "The remaining notes are on the crystal's structure and ground state.", "r²SCAN can choose the wrong magnetic order, or give one to a crystal that really has none."], "caution": "Some of these results are doubtful; see the notes after them.", "structure": {"cell": {"a": 12.87, "b": 6.891, "c": 7.098, "beta": 119.78}, "sites": [["Cu", "4a", 0, 0, 0], ["Tc", "4c", 0.25, 0.25, 0], ["F", "4e", 0, 0.0773, 0.25], ["F", "8f", 0.1198, 0.2043, 0.0586], ["F", "8f", 0.1429, 0.2193, 0.704], ["F", "8f", 0.2188, 0.4888, 0.4763]], "relaxed_in": "r²SCAN", "starting_structure": "a guess, made by putting other elements into another crystal's structure, and relaxing or resizing it with learned potentials"}, "values": {"refractive_index_at_long_wavelengths": 1.68, "electronic_permittivity": 2.82, "refractive_index_at_589_nm": 1.76, "refractive_index_at_589_nm_by_polarisation": {"at 19° from a": 1.69, "along b": 1.75, "at 49° from c": 1.83}, "birefringence_at_long_wavelengths": 0.101, "birefringence_at_589_nm": 0.146, "abbe_number": null, "onset_of_direct_absorption_at_1_per_μm_eV": 2.52, "onset_above_band_gap_eV": 0.23, "onset_of_direct_absorption_at_10_per_μm_eV": 3.17, "direct_absorption_at_589_nm_per_μm": 0, "efficiency_of_an_ideal_solar_cell_0.5_μm_thick_by_direct_absorption_percent": 7.6}, "ground_state": {"method": "r²SCAN", "program": "dft", "energy_above_hull_meV_per_atom": 0, "magnetic_order": "antiferromagnetic"}, "notes_on_the_results": {"notes": ["Every transition is moved up by 1.75 eV, which makes the least direct gap 2.31 eV, as in HSE06. That is also its band gap, to within 0.02 eV.", "The transition across r²SCAN's least direct gap, at the zone-boundary point k = (0, 0, 0.5), is forbidden or nearly so: its Kane energy 2|p|²/m is under 0.01 eV. No transition at that point up to 3.0 eV higher has a mean Kane energy of 1 eV.", "Some polarisation reaches 1 per μm at 2.51 eV, but from 2.78 to 3.08 eV none does, and only at 3.17 eV do they all. The first polarisation lies at 44° from c and the last at 19° from a, 86° apart. In between, the strongest absorption falls back to 0.00 per μm, at 3.00 eV.", "Up to 9 eV, the mean ε₂, smoothed by 0.1 eV, has peaks of 2.2 at 3.4 eV, 1.1 at 4.8 eV, 2.2 at 5.9 eV and 3.5 at 7.2 eV.", "The mean index rises by 0.0978 from 656 to 486 nm, for an Abbe number of 7.7, which doesn't count, since the crystal absorbs at or near those wavelengths.", "Sunlight (AM1.5G) offers 9.0 mA/cm² above the band gap of 2.30 eV, of which a film 500 nm thick on a mirror, with no reflection at its front, absorbs 4.2. With only the radiative loss of a perfect absorber with that gap, a film's efficiency would be 7.6%. That is as uncertain as the absorption near the edge.", "The shift exceeds the gap that it corrects, so the strength of the absorption near the edge is uncertain. Where that absorption is strong, the index is uncertain too, even at long wavelengths. In a magnet one shift for all transitions is crude, and those within an ion's own shell, which colour many such crystals, are missing.", "A weaker band lies below the main absorption, and the onset at 1 per μm may be either's.", "The remaining notes are on the crystal's structure and ground state.", "The crystal's relaxation began in space group Imma with 18 atoms in the primitive cell, and didn't keep that symmetry.", "Without a U, the gap in r²SCAN of a compound with moments on an open d shell can be several times too narrow."]}, "run_times": {"this_property": ["HSE06 single point with band energies (18 atoms, 3×3×3 k-mesh, bands at 8 k-points, spin-polarised): 2.2 min on 16 vCPUs (Intel Xeon).", "r²SCAN single point with independent-particle optics (18 atoms, 6×6×6 k-mesh, 151 bands, k·p interpolation between the k-points, spin-polarised): 1.7 min on 16 vCPUs (Intel Xeon).", "r²SCAN single point with independent-particle optics (18 atoms, 6×6×6 k-mesh, 1 k-point for the optics, 34 empty bands, spin-polarised): 3.1 min on 16 vCPUs (Intel Xeon).", "Together these used 1.9 vCPU-hours."]}}